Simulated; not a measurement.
{"formula": "Sr2IrN2", "space_group": "I4/mmm", "property": "electric field gradients and quadrupole couplings", "method": {"name": "r²SCAN", "program": "dft", "known_error": "These runs use the DFT code's usual PAW data, as the ground state did."}, "notes": ["The gradients are for atoms at rest. Vzz is the tensor's principal value of largest size. A coupling is the size of eQVzz/h, for the isotope's tabulated quadrupole moment Q (Stone, IAEA, INDC(NDS)-0833, 2021).", "Spin–orbit coupling is left out, which can move the gradients at and beside Ir. In our tests it moved some heavy elements' by next to nothing, and Bi's in Bi₂Se₃ by over half.", "The gradients are those of the magnetic state, whose order, uneven filling of the orbitals or slight distortion can give a site a gradient or an asymmetry that the structure's symmetry forbids. Where it makes a site's atoms differ, the largest is given. An NQR line leaves out the hyperfine field of that order, which would split it.", "The gradient at Ir depends on how its open d shell is filled, which spin–orbit coupling, left out here, can change. In our tests on four salts of Fe with nearly degenerate d orbitals, the splittings were mostly 1.6 to 3 times too large."], "caution": "Some of these results are doubtful; see the notes after them.", "structure": {"cell": {"a": 3.904, "c": 12.531}, "sites": [["Sr", "4e", 0, 0, 0.3556], ["Ir", "2a", 0, 0, 0], ["N", "4e", 0, 0, 0.1474]], "relaxed_in": "r²SCAN", "starting_structure": "a calculated one, made by putting other elements into a structure from the Materials Project or the Crystallography Open Database and relaxing it with the learned potential PET-OMat"}, "values": {"sites": {"Sr": {"Vzz_1e21_V_per_m2": 2.62, "asymmetry": 0.0, "isotope": "87Sr", "quadrupole_coupling_size_MHz": 19.3, "highest_NQR_line_MHz": 3.22}, "Ir": {"Vzz_1e21_V_per_m2": -73.0, "asymmetry": 0.0, "Vzz_axis": "along c (towards a neighbouring N)", "isotope": "191Ir", "quadrupole_coupling_size_MHz": 1441, "highest_NQR_line_MHz": 720}, "N": {"Vzz_1e21_V_per_m2": -6.05, "asymmetry": 0.0, "isotope": "14N", "quadrupole_coupling_size_MHz": 2.99, "highest_NQR_line_MHz": 2.24}}}, "ground_state": {"method": "r²SCAN", "program": "dft", "energy_above_hull_meV_per_atom": 0, "magnetic_order": "antiferromagnetic"}, "notes_on_the_results": {"notes": ["By Löwdin's projections in the DFT code, Ir's d orbitals hold 7.55 electrons, and dxy + dx²−y² − (dxz + dyz)/2 − dz² is +1.17, with z along the axis of Vzz. These counts move charge from anions to cations, so they compare only between sites with like neighbours, and to about 0.03 electron. A positive imbalance makes Vzz more positive, but uneven p orbitals, which aren't counted, often outweigh it.", "The gradient at Ir is less sure than the known error says.", "At Sr and N, a coarser mesh of k-points may change the gradient by up to a quarter, or by 0.04 × 10²¹ V/m² where it is small.", "The remaining notes are on the crystal's structure and ground state.", "DFT often gives a metal weak moments that the real one lacks, so this one's may not be real."]}, "run_times": {"this_property": ["r²SCAN single point with electric field gradients (10 atoms, 2,048 k-points, spin-polarised): 86 s on 4 vCPUs (Intel Xeon).", "r²SCAN single point with electric field gradients on a coarser k-mesh as a check (10 atoms, 972 k-points, spin-polarised): 2.4 min on 4 vCPUs (Intel Xeon).", "r²SCAN single point (10 atoms, 486 k-points, spin-polarised): 16 s on 16 vCPUs (AMD EPYC).", "Together these used 19 vCPU-minutes."]}}